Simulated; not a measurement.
{"formula": "CuWO4", "space_group": "P-1", "property": "vacancy", "of": {"defect": "Cu vacancy", "charge": 0}, "method": {"name": "r²SCAN supercell, relaxed in a fixed cell", "program": "dft", "known_error": "In 25 pure metals the vacancy's energy was 0.3 eV from the measured one on average and up to 1.1 eV off, and five vacancies other than O's in compounds with a gap were 0.2 to 1.1 eV too low; no alloy or metallic compound was checked, and of magnetic compounds only two oxides, whose O vacancies were 0.3 and 0.9 eV too high."}, "notes": ["Only the neutral defect was calculated, though in a crystal with a gap a charged one may cost less.", "The values leave out spin–orbit coupling.", "The remaining notes are on the crystal's structure and ground state.", "A crystal with this formula and space group has been made, but this one began from another, predicted structure, and needn't have the same arrangement of atoms.", "r²SCAN can choose the wrong magnetic order, or give one to a crystal that really has none."], "caution": "The crystal's structure or ground state is in some doubt; see the notes after the results.", "values": {"formation_energy_with_its_atom_put_in_its_element_eV": null, "element_as": null, "change_of_net_moment_muB": null}, "structure": {"cell": {"a": 5.166, "b": 5.401, "c": 5.785, "alpha": 113.82, "beta": 91.98, "gamma": 97.29}, "sites": [["Cu", "2i", 0.2365, 0.0452, 0.1507], ["W", "2i", 0.2403, 0.4574, 0.8057], ["O", "2i", 0.086, 0.7248, 0.2054], ["O", "2i", 0.1637, 0.774, 0.7983], ["O", "2i", 0.3282, 0.2667, 0.5035], ["O", "2i", 0.3986, 0.3105, 0.0307]], "relaxed_in": "r²SCAN", "starting_structure": "a calculated one from the Open Quantum Materials Database"}, "ground_state": {"method": "r²SCAN", "program": "dft", "energy_above_hull_meV_per_atom": 46, "magnetic_order": "antiferromagnetic"}, "notes_on_the_results": {"notes": ["Its energy isn't settled. It changes the moments of atoms over 5.0 Å away by up to 0.7 μB, so the supercell has left the crystal's magnetic state. In a supercell of 96 atoms that repeats every 11.4 Å, the calculation gave 3.22 eV for the vacancy, against fcc Cu (space group Fm-3m). The cell's net moment changed by 1.00 μB. A lone vacancy's energy in this crystal may be very different, so nothing here counts as a value. A learned potential (PET-OMat) gave DFT its first guess. Four further starting structures for DFT had a new bond between two of the vacancy's anions. Those gave no clearly lower form.", "The remaining notes are on the crystal's structure and ground state.", "Another structure of this formula, a measured one (COD 2101692) in space group P-1 too but with its atoms arranged differently, lies 41 meV per atom below the crystal.", "Without a U, the gap in r²SCAN of a compound with moments on an open d shell can be several times too narrow."]}, "run_times": {"this_property": ["The learned potential PET-OMat, relaxations of a supercell with a vacancy (95 atoms, 1 defect position): 4.3 min on 16 vCPUs (AMD EPYC).", "r²SCAN relaxation in a fixed cell, 8 runs (8 k-points, spin-polarised): from 3.4 min (95 atoms, 10 steps) to 7.4 min (95 atoms, 15 steps) on 16 vCPUs, summing to 38 min.", "r²SCAN single point, 4 runs (spin-polarised): from 9 s (24 atoms, 32 k-points) to 3.0 min (95 atoms, 3×3×3 k-mesh) on 16 vCPUs, summing to 6.2 min.", "Together these used 13 vCPU-hours.", "Its runs, timed or not, include those on the perfect crystal, but not any shared ones behind its element's energy."]}}